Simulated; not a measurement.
{"formula": "TaAl3", "space_group": "I4/mmm", "property": "relaxed structure and ground state", "method": {"name": "vdW-DF-cx", "program": "VASP 6.6.1", "in_general": "The crystal is relaxed with density functional theory in VASP, a plane-wave PAW code, using vdW-DF-cx, a nonlocal van der Waals functional, with spin. DFT starts from a learned potential's guess (PET-MAD or PET-OMat) where that lies near the starting structure, and from the starting structure too where the guess goes far. A few collinear magnetic orders are tried wherever a moment survives, and the relaxation keeps the starting symmetry unless such an order lowers it. All this is at 0 K, for perfectly ordered crystals, without zero-point energy, spin–orbit coupling or a Hubbard U. VASP gives the energies, forces and stresses, and our own optimiser moves the atoms and the cell, with the stress corrected for the finite cutoff."}, "values": {"volume_Å3_per_atom": 15.7, "density_g_per_cm3": 6.92, "formation_energy_eV_per_atom": -0.314, "band_gap_eV": 0.0, "magnetic_order": "none"}, "structure": {"cell": {"a": 3.84, "c": 8.521}, "sites": [["Ta", "2a", 0, 0, 0], ["Al", "2b", 0, 0, 0.5], ["Al", "4d", 0, 0.5, 0.25]], "relaxed_in": "vdW-DF-cx", "starting_structure": "a measured one from the Crystallography Open Database", "before_relaxation": {"space_group": "I4/mmm", "cell": {"a": 3.841, "c": 8.54}, "sites": [["Ta", "2a", 0, 0, 0], ["Al", "2b", 0, 0, 0.5], ["Al", "4d", 0, 0.5, 0.25]]}}, "measured": ["Measured at an unlisted temperature: a = 3.841 Å and c = 8.540 Å (Condron et al., Inorganic Chemistry, 2003; COD 4312726). The relaxed volume is 0.3% smaller."], "notes_on_the_results": {"notes": ["Relaxed TaAl₃: space group I4/mmm, 4 atoms in the primitive cell, 15.70 Å³ per atom, 6.92 g/cm³", "Neighbours: Ta has 12 Al (4 at 2.72 and 8 at 2.87 Å) [cuboctahedron]. Al1 has 4 Ta at 2.72 Å and 8 Al at 2.87 Å [cuboctahedron]. Al2 has 8 Al (4 at 2.72 and 4 at 2.87 Å) and 4 Ta at 2.87 Å [cuboctahedron]. The shortest Ta–Ta distance is 3.84 Å.", "Formation energy: −0.314 eV per atom, from bcc Ta (space group Im-3m) and fcc Al (space group Fm-3m).", "Magnetism: no moments survive from a start with parallel spins.", "Band gap (vdW-DF-cx): none, as the valence and conduction bands overlap, by at least 0.49 eV. The density of states at the Fermi level, averaged over about 0.1 eV, is 0.17 per eV per atom."]}, "run_times": {"this_calculation": ["VASP, vdW-DF-cx single point (4 atoms, 75 k-points, spin-polarised, light settings): 12 s on 16 vCPUs (Intel Xeon).", "The learned potential PET-OMat, finite-difference Hessian to precondition DFT's relaxation, 2 runs (4 atoms): 7 s each on 4 vCPUs (Intel Xeon).", "VASP, vdW-DF-cx relaxation, 2 runs (4 atoms, 3 steps): 33 s (400 k-points) and 68 s (2,025 k-points) on 16 vCPUs (AMD EPYC).", "VASP, vdW-DF-cx single point with band energies (4 atoms, 800 k-points, bands at 730 k-points): 59 s on 16 vCPUs (AMD EPYC).", "Together these used 47 vCPU-minutes."]}}